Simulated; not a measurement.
{"formula": "RbCa(NH2)3", "space_group": "C2/c", "property": "dielectric response", "method": {"name": "r²SCAN perturbation theory, at 0 K", "program": "dft", "known_error": "In our tests against measurements, in r²SCAN, electronic permittivities of main-group and closed-shell compounds were typically 4% too high (65 crystals), but no tested crystal was molecular or hydrogen-bonded."}, "notes": ["Harmonic stretches of bonds to H lie several per cent above the real ones.", "The indices and the reflectance, at normal incidence, hold well below the gap and above the vibrations, and the polarisability is by Clausius and Mossotti's relation. A single permittivity is a mean over directions, and the single index and the reflectance follow from the mean electronic permittivity. The principal indices are listed lowest first, and the birefringence is their spread.", "Tensors have x along a and y in the plane of a and b, and a Born tensor is that of the atom at its site's listed position, with a row for each direction of the field. An element's sites are numbered in the structure's order.", "The listed frequencies are harmonic, at Γ and transverse, with each degenerate set given once, and a negative one is imaginary. Stability away from Γ wasn't calculated.", "The remaining notes are on the crystal's structure and ground state.", "The gap in r²SCAN is typically 20 to 30% too narrow, by our tests."], "caution": "Some of these results are doubtful; see the notes after them.", "values": {"static_permittivity": null, "electronic_permittivity": 2.72, "ionic_permittivity": null, "refractive_index": 1.65, "principal_refractive_indices": [1.614, 1.618, 1.71], "birefringence": 0.096, "reflectance_below_the_gap": 0.06, "electronic_polarisability_Å3_per_formula_unit": 11.2, "static_permittivity_tensor": null, "electronic_permittivity_tensor": [[2.64, 0, -0.1], [0, 2.62, 0], [-0.1, 0, 2.89]], "born_charges_e": [{"site": "Rb", "mean": 1.18, "tensor": [[1.13, 0, 0.11], [0, 1.31, 0], [0.11, 0, 1.1]]}, {"site": "Ca", "mean": 2.15, "tensor": [[2.07, -0.07, -0.2], [-0.09, 1.99, -0.02], [-0.22, -0.01, 2.38]]}, {"site": "N1", "mean": -1.23, "tensor": [[-1.04, 0, 0.46], [0, -1.13, 0], [0.41, 0, -1.52]]}, {"site": "N2", "mean": -1.3, "tensor": [[-1.13, -0.12, 0], [-0.09, -1.11, -0.2], [0.05, -0.19, -1.67]]}, {"site": "H1", "mean": 0.06, "tensor": [[0.06, -0.16, -0.19], [-0.2, -0.06, -0.15], [-0.17, -0.15, 0.18]]}, {"site": "H2", "mean": 0.1, "tensor": [[-0.05, -0.13, 0.05], [-0.18, 0.13, 0.07], [0.04, 0.08, 0.24]]}, {"site": "H3", "mean": 0.09, "tensor": [[0.04, 0.16, -0.04], [0.16, -0.04, 0.11], [-0.07, 0.11, 0.26]]}], "infrared_active_frequencies_cm-1": [-34, 72, 74, 120, 123, 138, 171, 200, 226, 228, 237, 255, 278, 292, 298, 310, 342, 342, 374, 413, 429, 443, 512, 566, 1535, 1547, 1568, 3401, 3403, 3417, 3474, 3476, 3492], "permittivity_that_each_adds": null, "other_optical_frequencies_cm-1": [-16, 45, 72, 96, 142, 155, 161, 221, 242, 259, 271, 299, 301, 329, 364, 396, 409, 450, 493, 517, 543, 1529, 1543, 1562, 3402, 3405, 3416, 3477, 3478, 3493], "highest_polar_longitudinal_frequency_cm-1": 3493}, "structure": {"cell": {"a": 7.096, "b": 11.754, "c": 6.621, "beta": 110.56}, "sites": [["Rb", "4e", 0, 0.2891, 0.25], ["Ca", "4a", 0, 0, 0], ["N", "4e", 0, 0.8399, 0.25], ["N", "8f", 0.2489, 0.0741, 0.3434], ["H", "8f", 0.1156, 0.2146, 0.8237], ["H", "8f", 0.1634, 0.367, 0.6948], ["H", "8f", 0.1519, 0.4916, 0.6017]], "relaxed_in": "r²SCAN", "starting_structure": "a measured one from the Crystallography Open Database"}, "ground_state": {"method": "r²SCAN", "program": "dft", "energy_above_hull_meV_per_atom": 0, "magnetic_order": "none"}, "notes_on_the_results": {"notes": ["The static permittivity is too unsure to count as a result. A polar vibration, at 34i cm⁻¹, is too near zero to tell whether the crystal would distort, since for such a vibration a real frequency under 46 cm⁻¹ can't be told from an imaginary one. From the electrons and the real vibrations alone, the static permittivity would be 8.16 along b, and from 6.97 to 9.90 in the plane of a and c, with a mean of 8.34. That leaves out a polar vibration that came out imaginary or at zero, so a real crystal's value may be far higher for a field along that vibration's dipole.", "The lowest optical vibration's kinetic energy is 42% Rb, 26% Ca, 22% N and 10% H, and the highest one's 92% H.", "By site, the lowest vibration's kinetic energy is 42% Rb, 26% Ca and 14% N2.", "The structure's symmetry forbids piezoelectricity."]}, "run_times": {"this_property": ["r²SCAN DFPT Γ-point phonons, permittivity and Born charges with their ground state (22 atoms, 4×4×4 k-mesh, further k-points of its own for the field's response): 26 s on 16 vCPUs (AMD EPYC)."]}}